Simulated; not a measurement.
{"formula": "Ba2Zn5Sn3", "space_group": "Ibam", "property": "plasma frequency and Fermi velocity", "method": {"name": "r²SCAN", "program": "The DFT code and BoltzTraP2 26.3.1", "known_error": "In our tests on 28 metals, its plasma frequencies missed the measured ones by 13% in the median and were mostly too high, most of all in the magnets Fe and FeSn, at 1.7 and 2.6 times the measured."}, "notes": ["BoltzTraP2 interpolated the bands from 1408 irreducible k-points. The sums over the Fermi surface are at 300 K, without spin–orbit coupling. The plasma frequency is Drude's, unscreened. All electrons are taken to have one mean free path λ, which isn't calculated. Correlations that make electrons heavier are left out."], "structure": {"cell": {"a": 11.262, "b": 13.177, "c": 6.609}, "sites": [["Ba", "8j", 0.2454, 0.1236, 0], ["Zn", "4a", 0, 0, 0.25], ["Zn", "8g", 0, 0.2587, 0.25], ["Zn", "8j", 0.1284, 0.3683, 0], ["Sn", "4b", 0.5, 0, 0.25], ["Sn", "8j", 0.1281, 0.8701, 0]], "relaxed_in": "r²SCAN", "starting_structure": "a calculated one from the Alexandria database"}, "values": {"plasma_frequency_eV": 3.3, "rms_fermi_velocity_1e5_m_per_s": 5.39, "resistivity_times_mean_free_path_1e-16_ohm_m2": 27.4, "lowest_plasma_frequency_eV": 2.78, "highest_plasma_frequency_eV": 3.79, "resistivity_times_mean_free_path_along_best_axis_1e-16_ohm_m2": 22.9, "resistivity_times_mean_free_path_along_worst_axis_1e-16_ohm_m2": 35.6}, "ground_state": {"method": "r²SCAN", "program": "dft", "energy_above_hull_meV_per_atom": 26, "magnetic_order": "none"}, "notes_on_the_results": {"notes": ["The plasma frequency is 3.79 eV along b, 3.25 along c and 2.78 along a, with a root mean square of 3.30. On their own k-mesh, these sums have 0.35 states per eV and atom at the Fermi level.", "The resistivity times λ is 22.9 × 10⁻¹⁶ Ω m² along b, 26.5 along c and 35.6 along a, with a harmonic mean of 27.4."]}, "run_times": {"this_property": ["r²SCAN single point with band energies, 9 runs (20 atoms, 96 k-points): from 11 s (bands at 31 k-points) to 2.1 min (bands at 1,408 k-points) on 16 vCPUs, summing to 9.3 min.", "BoltzTraP2, band interpolation and Boltzmann transport, 5 runs (20 atoms): from 4 s (5 bands, 31 irreducible k-points) to 20 s (6 bands, 1,408 irreducible k-points) on 4 vCPUs (AMD EPYC), summing to 39 s.", "Together these used 2.5 vCPU-hours."]}}